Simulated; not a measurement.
{"formula": "CaPdP2O7", "space_group": "Imma", "property": "elastic stiffness", "method": {"name": "r²SCAN, from the stresses under strains of about 1% with the atoms relaxed, at 0 K", "program": "dft", "known_error": "In our tests of r²SCAN on semiconductors and insulators without moments, the bulk modulus was typically 6% from the measured one (167 crystals), and the shear modulus 4%, mostly too high (57)."}, "notes": ["The constants are the independent ones, in Voigt's notation, with x along a and y in the plane of a and b.", "The first three moduli are a polycrystal's, as Hill's means of Reuss's and Voigt's bounds, and they give the sound speeds and the Debye temperature. The hydrostatic bulk modulus is a single crystal's, in the limit of zero pressure. The minimum conductivity is Cahill's estimate of what vibrations alone would carry in the same solid fully disordered, at high temperature, and isn't the crystal's.", "An elastically stable crystal can still have unstable vibrations."], "caution": "The crystal's structure or ground state is in some doubt; see the notes after the results.", "values": {"bulk_modulus_GPa": 80.2, "shear_modulus_GPa": 39.3, "young_modulus_GPa": 101, "poisson_ratio": 0.29, "elastically_stable": true, "elastic_constants_GPa": {"C11": 97.8, "C12": 46.1, "C13": 43.4, "C22": 147, "C23": 65.2, "C33": 210, "C44": 55.2, "C55": 31.4, "C66": 23.9}, "density_g_per_cm3": 3.85, "hydrostatic_bulk_modulus_GPa": 75.6, "bulk_modulus_bounds_GPa": [75.6, 84.8], "shear_modulus_bounds_GPa": [36.6, 42.1], "universal_anisotropy_index": 0.88, "bulk_over_shear_modulus": 2.04, "young_moduli_along_x_y_z_GPa": [80.4, 114, 175], "linear_compressibilities_along_x_y_z_per_TPa": [7.65, 3.48, 2.1], "longitudinal_sound_speed_km_per_s": 5.87, "transverse_sound_speed_km_per_s": 3.2, "mean_sound_speed_km_per_s": 3.56, "debye_temperature_K": 456, "minimum_lattice_thermal_conductivity_W_per_m_K": 1.3}, "structure": {"cell": {"a": 5.873, "b": 12.964, "c": 7.26}, "sites": [["Ca", "4a", 0, 0, 0], ["Pd", "4c", 0.25, 0.25, 0.25], ["P", "8h", 0, 0.1398, 0.5616], ["O", "4e", 0, 0.25, 0.6632], ["O", "8h", 0, 0.0574, 0.703], ["O", "16j", 0.2192, 0.1374, 0.4434]], "relaxed_in": "r²SCAN", "starting_structure": "a calculated one from the Materials Project"}, "ground_state": {"method": "r²SCAN", "program": "dft", "energy_above_hull_meV_per_atom": 0, "magnetic_order": "none"}, "notes_on_the_results": {"notes": ["The remaining notes are on the crystal's structure and ground state.", "The crystal's relaxation began in space group Pnma with 44 atoms in the primitive cell, and ended within 0.03 Å of the higher symmetry of space group Imma.", "In our tests on compounds of Rh, Ir, Pd, Pt or Au with oxygen or a halogen, so narrow a gap in r²SCAN was typically 45 to 65% narrower than HSE06's, which may itself be too wide."]}, "run_times": {"this_property": ["r²SCAN relaxation in a fixed cell for the elastic constants, 7 runs (22 atoms, 240 k-points): from 18 s (1 step) to 95 s (6 steps) on 16 vCPUs (Intel Xeon), summing to 7.5 min.", "r²SCAN single point for the elastic constants (22 atoms, 240 k-points): 12 s on 16 vCPUs (Intel Xeon).", "Together these used 2.0 vCPU-hours."]}}